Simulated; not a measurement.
{"formula": "Ag2HgSiSe3S", "space_group": "Cm", "property": "Bader charges", "method": {"name": "r²SCAN+rVV10, with Bader's analysis of the density", "program": "our DFT code", "known_error": "In our tests on over 100 crystals, our DFT code's and VASP's mean charges of an element differed by 0.01 e in the median, and by about 0.3 e at most, in perchlorates, where our DFT code's match a calculation with all the electrons."}, "notes": ["A Bader charge is not an oxidation state: in a salt it's usually smaller, and in an alloy it also counts how the atoms share the space.", "Our own script averages the atoms' charges, and gives any maximum of the density on a bond between two like atoms of a non-metal or metalloid to those atoms.", "The values leave out spin–orbit coupling.", "The remaining notes are on the crystal's structure and ground state.", "r²SCAN+rVV10 puts Cu's and Ag's filled d levels too high, so such a compound's gap is typically 0.6 to 1.1 eV too narrow, and can close."], "caution": "The crystal's structure or ground state is in some doubt; see the notes after the results.", "structure": {"cell": {"a": 8.231, "b": 8.087, "c": 7.086, "beta": 124.68}, "sites": [["Ag", "4b", 0, 0.2214, 0], ["Hg", "2a", 0.583, 0, 0.4999], ["Si", "2a", 1.0373, 0, 0.4787], ["Se", "2a", 0.6978, 0, 0.2219], ["Se", "4b", 0.1248, 0.2212, 0.7218], ["S", "2a", 0.165, 0, 0.2922]], "relaxed_in": "r²SCAN+rVV10", "starting_structure": "a calculated one from the Open Quantum Materials Database"}, "values": {"mean_charges_e": {"Ag": 0.36, "Hg": 0.47, "Si": 2.31, "Se": -0.8, "S": -1.09}, "mean_basin_volumes_Å3": {"Ag": 22.2, "Hg": 26.0, "Si": 8.0, "Se": 29.5, "S": 26.9}}, "ground_state": {"method": "r²SCAN+rVV10", "program": "our DFT code", "energy_above_hull_meV_per_atom": 42, "magnetic_order": "none"}, "notes_on_the_results": {"notes": ["The remaining notes are on the crystal's structure and ground state.", "The crystal's relaxation moved far from the starting structure."]}, "run_times": {"this_property": ["Our DFT code, r²SCAN+rVV10 single point with Bader charges (8 atoms, 200 k-points): 35 s on 4 vCPUs (Intel Xeon)."]}}